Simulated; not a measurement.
{"formula": "ZnInGaO4", "space_group": "R3m", "property": "a dopant's or impurity's charge states, levels and formation energy", "of": {"defect": "Sc on Ga's site"}, "series": ["Guests on Ga's site in ZnInGaO4 (R3m)", "Sc on Ga's site in different crystals"], "results": {"r²SCAN": {"method": {"name": "r²SCAN supercell at one k-point, searched from several starting structures in PBEsol, corrected for its size, and set against HSE06's band edges, with the energies of the states that are stable or nearly so from a larger supercell of 175 atoms", "program": "VASP 6.6.1 for the supercells and the alignment of the band edges, and our DFT code for the host's permittivities, gap in HSE06 and competing phases, with our own scripts for the search, the relaxations and the size correction", "known_error": "As it's run here, against 16 measured levels of s and p elements on a site (12 in Si or Ge), this method was 0.09 eV off on average, or 7% of the gap (34% at worst), where guessing mid-gap is 31% off. That passed our mark. It gave no value for 2 more. The tests of the method as it's run here weren't blind: the calculation, and our rules for which values count, were refined after results on those cases had been seen, though nothing was fitted to them. Formation energies were checked only for 8 interstitial 3d metals in Si, and were 0.43 eV (16%) from measured ones on average, and mostly too low.", "formation_energies": "They are VASP's, all lowered by 0.08 eV, which is our DFT code's difference from it on single points at a charge of 0, each with its own elements. That is because VASP's PAW files here are lighter."}, "values": {"host_band_gap_in_HSE06_eV": 3.03, "stable_charges": [0], "transition_levels": [], "formation_energy_with_fermi_level_at_valence_band_top_eV": {"0": 0.37}, "formation_energy_with_fermi_level_in_mid_gap_eV": 0.37, "growth_for_these_energies": {"favours_the_defect": "most", "chemical_potentials_from_elements_at_0_K_eV": {"Sc": -8.01, "Ga": -3.76}, "in_equilibrium_with": ["the phases into which the crystal would decompose, in its place", "solid ZnO from the Materials Project", "solid ZnGa₂O₄ from the Materials Project", "solid Sc₂O₃ from the Materials Project"]}}, "bader_charges": {"method": "Bader's partition of r²SCAN's density in our DFT code, on VASP's structures and spins, in units of e. They are usually much smaller than formal charges.", "by_the_cell's_charge": {"0": {"guest": 2.07, "atom_that_it_replaces": 1.99, "nearest_neighbours": [{"element": "O", "count": 5, "mean_charge": -1.35, "in_the_perfect_crystal": -1.33}]}}}, "second_code": {"method": "Our DFT code repeated the stable states in r²SCAN as single points on VASP's structures and spins, with its own PAW files and its own energies of the elements. It then searched each for a lower electronic state, with the spin free and the atoms held. The structures, the band edges, any change in a larger supercell and any hydrogen-like estimate are taken from the first calculation, so those aren't checked. For a localised carrier only the closed shell at its structure was repeated, since its energy is taken from that.", "formation_energy_from_the_elements_in_mid_gap": {"VASP_eV": -3.79, "dft_eV": -3.87, "difference_as_percent": -2.2}, "search_by_charge": {"0": "It found no state more than 0.05 eV lower."}}}, "HSE06": {"method": {"name": "HSE06 supercell at one k-point, with the atoms relaxed from where r²SCAN left them after a search in PBEsol, and also from where the other hybrid did, and corrected for its size, with r²SCAN's changes of energy in a larger supercell of 175 atoms", "program": "Our DFT code, after the semilocal runs in VASP 6.6.1, with our own scripts for the search, the relaxations and the size correction", "known_error": "As it's run here, against 18 measured levels of s and p elements on a site (13 in Si or Ge), this method was 0.08 eV off on average, or 9% of the gap (36% at worst), and mostly too high, where guessing mid-gap is 32% off. That passed our mark. The tests of the method as it's run here weren't blind: the calculation, and our rules for which values count, were refined after results on those cases had been seen, though nothing was fitted to them."}, "values": {"host_band_gap_eV": 3.06, "stable_charges": [0], "further_charges_may_be_stable": true, "transition_levels": []}}, "DD-RSH-CAM": {"method": {"name": "DD-RSH-CAM supercell at one k-point, with the atoms relaxed from where r²SCAN left them after a search in PBEsol, and corrected for its size, with r²SCAN's changes of energy in a larger supercell of 175 atoms", "program": "Our DFT code, after the semilocal runs in VASP 6.6.1, with our own scripts for the search, the relaxations and the size correction", "known_error": "As it's run here, against 16 measured levels of s and p elements on a site (13 in Si or Ge), this method was 0.10 eV off on average, or 10% of the gap (42% at worst), and mostly too high, where guessing mid-gap is 31% off. That passed our mark. It gave no value for 2 more. The tests of the method as it's run here weren't blind: the calculation, and our rules for which values count, were refined after results on those cases had been seen, though nothing was fitted to them."}, "values": {"host_band_gap_eV": 4.49, "stable_charges": null, "transition_levels": [{"charges": "+1/0", "above_valence_band_eV": null, "below_conduction_band_eV": null}]}}}, "formation_energy_from_the_elements_in_mid_gap": {"about": "The guest comes from its element at 0 K, and any atom that it replaces returns to its own, so no compound limits their chemical potentials. The Fermi level is in the middle of HSE06's gap, and each method has its own lowest charge there. The elements have r²SCAN's structures and magnetic orders in each method, but for weak moments and moves worth under 0.05 eV, and any change that r²SCAN found in a larger supercell is added in each. Unless it's noted otherwise, the r²SCAN and rev-vdW-DF2 values are VASP's, shifted by our DFT code's difference from it on single points in r²SCAN. The HSE06 value comes from the same code and supercells as its levels, with no dispersion forces. The rev-vdW-DF2 value comes from single points in VASP on r²SCAN's structures and spins, at each charge within 0.5 eV of the lowest in r²SCAN. HSE06's and rev-vdW-DF2's formation energies haven't been checked against measurements. HSE06's value rests on elemental Sc, and a hybrid is poorly suited to a metal with partly filled d bands.", "r²SCAN": {"program": "VASP, shifted towards our DFT code", "charge": 0, "energy_eV": -3.87}, "HSE06": {"program": "our DFT code", "charge": 0, "energy_eV": -3.95, "by_charge_with_fermi_level_at_valence_band_top_eV": {"0": -3.95}}, "rev-vdW-DF2": {"program": "VASP, shifted towards our DFT code", "charge": 0, "energy_eV": -3.77}, "agreement": {"on_the_sign": "they agree", "spread_eV": 0.18, "spread_as_percent_of_the_mean_size": 5}}, "explaining_quantities": {"about": "These are for the first supercell, and the charges that came out stable, except those whose energy is only an estimate. Each functional relaxes from the last one's structure, and stops once it's predicted to gain under 8 meV more (16 in r²SCAN, after its first step), so distances may be a few hundredths of an Å off its own minimum, or still the last one's. One k-point can split bonds that should be equal, by as much as 6% for a soft centre in a narrow gap, and so a splitting of that size doesn't show a real distortion. A guest's move off its site may be false too. Orbitals are Kohn–Sham ones at the supercell's one k-point, which misses the band edges, and count from that functional's own valence-band top with no correction for the cell's charge, so they aren't transition levels. The nearest atoms needn't all be bonded.", "host_band_edges_on_r²SCAN's_structure_with_the_mean_potentials_aligned": {"r²SCAN": {"valence_band_top_eV": 0.0, "conduction_band_bottom_eV": 1.76}, "HSE06": {"valence_band_top_eV": -0.96, "conduction_band_bottom_eV": 2.07}}, "host_static_permittivity_in_r²SCAN_principal_values": [9.4, 9.4], "r²SCAN": {"moments_and_shares": "within VASP's atomic spheres", "nearest_atoms_of_the_replaced_atom_Å": {"O": [1.91, 1.91, 1.91, 1.95, 1.97]}, "by_charge": {"+1": {"is_settled": false, "nearest_atoms_Å": {"O": [1.99, 1.99, 2.03, 2.06, 2.1]}, "guest_off_its_site_Å": 0.03, "largest_move_of_a_host_atom_Å": 0.27, "percent_of_the_trapped_carrier_on_the_guest": 0}, "0": {"nearest_atoms_Å": {"O": [2.0, 2.01, 2.01, 2.07, 2.09]}, "guest_off_its_site_Å": 0.02, "largest_move_of_a_host_atom_Å": 0.14, "the_cell's_moment_μB": 0, "highest_filled_orbital": {"eV": -0.12, "percent_on_the_guest": 0}, "lowest_empty_orbital": {"eV": 2.84, "percent_on_the_guest": 1}}}}, "HSE06": {"moments_and_shares": "Hirshfeld's and Voronoi's, in our DFT code", "nearest_atoms_of_the_replaced_atom_Å": {"O": [1.91, 1.91, 1.91, 1.95, 1.97]}, "by_charge": {"0": {"nearest_atoms_Å": {"O": [1.99, 2.0, 2.0, 2.05, 2.07]}, "guest_off_its_site_Å": 0.02, "largest_move_of_a_host_atom_Å": 0.12, "the_cell's_moment_μB": 0, "highest_filled_orbital": {"eV": -0.12, "percent_on_the_guest": 0}, "lowest_empty_orbital": {"eV": 4.16, "percent_on_the_guest": 1}}}}, "DD-RSH-CAM": {"moments_and_shares": "Hirshfeld's and Voronoi's, in our DFT code", "nearest_atoms_of_the_replaced_atom_Å": {"O": [1.91, 1.91, 1.91, 1.95, 1.96]}, "by_charge": {"+2": {"is_settled": false, "nearest_atoms_Å": {"O": [1.92, 1.95, 1.96, 1.98, 2.09]}, "guest_off_its_site_Å": 0.34, "largest_move_of_a_host_atom_Å": 1.18, "the_cell's_moment_μB": 0, "highest_filled_orbital": {"eV": -0.15, "percent_on_the_guest": 0}, "lowest_empty_orbital": {"eV": 5.4, "percent_on_the_guest": 1}}, "+1": {"is_settled": false, "nearest_atoms_Å": {"O": [1.99, 2.0, 2.02, 2.04, 2.1]}, "guest_off_its_site_Å": 0.0, "largest_move_of_a_host_atom_Å": 0.21, "the_cell's_moment_μB": 1, "moment_on_the_guest_μB": 0.0, "highest_filled_orbital": {"eV": -0.05, "percent_on_the_guest": 0}, "lowest_empty_orbital": {"eV": 3.1, "percent_on_the_guest": 0}}, "0": {"is_settled": false, "nearest_atoms_Å": {"O": [1.99, 1.99, 1.99, 2.05, 2.06]}, "guest_off_its_site_Å": 0.02, "largest_move_of_a_host_atom_Å": 0.11, "the_cell's_moment_μB": 0, "highest_filled_orbital": {"eV": -0.07, "percent_on_the_guest": 0}, "lowest_empty_orbital": {"eV": 5.63, "percent_on_the_guest": 1}}}}}, "structure": {"host": {"relaxed_in": "r²SCAN", "relaxed_by": "our DFT code", "cell": {"a": 3.311, "c": 25.765}, "sites": [["Zn", "3a", 0, 0, 0], ["In", "3a", 0, 0, 0.2157], ["Ga", "3a", 0, 0, 0.4317], ["O", "3a", 0, 0, 0.0977], ["O", "3a", 0, 0, 0.3553], ["O", "3a", 0, 0, 0.5074], ["O", "3a", 0, 0, 0.9235]], "starting_structure": "a calculated one from the Materials Project"}, "defect_in_r²SCAN": {"supercell_vectors_Å": [[-4.966, -8.601, 0.0], [4.966, -8.601, 0.0], [-1.655, -4.779, 8.588]], "the_16_nearest_atoms_from_the_guest_by_charge_Å": {"+1, not settled": [["O", 1.71, 1.02, 0.02], ["O", -0.03, -1.99, 0.02], ["O", -0.06, 0.03, 2.03], ["O", -1.77, 1.02, -0.25], ["O", -0.03, 0.01, -2.1], ["Zn", -1.72, 0.99, -2.39], ["Zn", 1.66, 1.0, -2.54], ["Zn", -0.04, -1.94, -2.54], ["Ga", 1.64, -2.87, 0.02], ["Ga", 3.31, 0.01, 0.02], ["Ga", -1.69, -2.89, 0.04], ["Ga", 1.65, 2.91, 0.04], ["Ga", -3.39, 0.0, 0.01], ["Ga", -1.69, 2.94, 0.02], ["In", -0.03, -1.9, 3.06], ["In", 1.64, 0.97, 3.06]], "0": [["O", -1.74, 1.0, -0.01], ["O", 1.74, 1.0, 0.0], ["O", 0.0, -2.01, 0.0], ["O", 0.0, 0.0, 2.07], ["O", 0.0, 0.0, -2.09], ["Zn", 1.67, 0.97, -2.54], ["Zn", 0.0, -1.93, -2.54], ["Zn", -1.68, 0.97, -2.54], ["Ga", -1.67, 2.89, 0.02], ["Ga", -3.34, 0.0, 0.02], ["Ga", 1.67, -2.89, 0.02], ["Ga", 3.34, 0.0, 0.02], ["Ga", -1.67, -2.89, 0.02], ["Ga", 1.67, 2.89, 0.02], ["In", 0.0, -1.91, 3.07], ["In", 1.66, 0.96, 3.07]]}}}, "notes": {"on all the methods": ["Charges from +2 to −2 were calculated, in a supercell of 63 atoms whose images lie 9.9 Å apart. There, at one mean-value k-point, away from Γ, VASP relaxed 27 defect structures with PBEsol, and then, with r²SCAN, the best at each charge that the defect held. A relaxation stops, often at its first step in the second functional, once it is predicted to gain under 4 meV more in the first or 8 meV in the second (16 after its first step), and that gain is counted. One that runs out of steps may have up to 50 meV left. The size correction (after Kumagai and Oba) uses a static permittivity of 9.4 to 13.0 by axis. Of the structures in PBEsol, 4 began from random distortions, at a charge of 0. Where PBEsol left other forms near the best there, the lowest few were relaxed in r²SCAN too. Last, one in PBEsol began from the best structure of a nearby charge. That stage found no clearly lower state that is counted.", "An electron that might trap itself beside it wasn't sought.", "Only the nearest neighbours are listed, so longer bonds may be left out.", "Every value leaves out spin–orbit coupling, which in r²SCAN narrows the host's gap by 0.02 eV (1%).", "The host was relaxed with its symmetry kept. On a coarser k-mesh that both codes took, VASP's gap with the supercell's PAW files differs from our DFT code's in HSE06 by −0.051 eV (−1.7%), and in DD-RSH-CAM by −0.065 eV (−1.5%). The conduction-band bottom is set by our DFT code's gap, so depths below it from VASP's cells would change by as much against VASP's own.", "DD-RSH-CAM's share of exact exchange comes from the electronic permittivity in r²SCAN, and wasn't made self-consistent. Fitted to the screening in the random-phase approximation on r²SCAN's bands, its inverse range is 1.45 Å⁻¹.", "The search can still miss a lower structure. In 91 settled defects of a random sample, twelve further random starting structures at each charge that they held lowered the least energy at some Fermi level by over 0.1 eV in 11, in r²SCAN's first supercell. The median of those falls was 0.4 eV (17% of the gap), and the largest 1.9 eV. Counting unstable charges too, 27 of 424 states fell by over 0.1 eV. This record's values include no such further random structures.", "To scale any error here, 0.1 eV is 3.3% of this crystal's gap in HSE06. The tests and other runs of ours that the methods' notes cite mostly used earlier builds of the programs."], "on r²SCAN": ["Aligned by the mean electrostatic potential, HSE06's valence-band top lies 0.96 eV below r²SCAN's, and its conduction-band bottom 0.32 eV above r²SCAN's, whose gap is 1.76 eV with the supercell's settings. Unless it is said below, a deep level stays put while those edges move, so its depth changes by that edge's shift.", "With r²SCAN, VASP also relaxed the states that are stable or nearly so in a larger supercell, of 175 atoms whose images lie 12.8 Å apart, and corrected them likewise. That changed their energies by +0.03 eV at +1 with the hole trapped and −0.02 eV at 0. The results include those changes, while the structures and the relaxation that follows a capture are the first cell's. Any other charge takes the change of the nearest one that was repeated without a trapped carrier. Counting from the valence-band top, the first cell alone gave (+1/0) at 0.28 eV. Not all of that is settled.", "At a charge of 0, it has 5 O at 2.00 to 2.09 Å, where Ga had 5 O at 1.91 to 1.97 Å. At a charge of +1 the defect has the localised hole. 28% of its orbital is on one Zn, with 47% in all on four O nearby. The Zn's 4 bonds to O, of 1.96 to 1.99 Å, shorten by 0.02 Å.", "These energies put the crystal 22 meV per atom above its competing phases of other formulas, which is within the functional's error, so it is taken as level with them, which narrows the chemical potentials' range or fixes them.", "The following capture's numbers are only for information, and aren't settled, since the energy of one of its two charges isn't. At a charge of +1 the defect can capture an electron from the conduction-band bottom, which frees 2.80 eV. The atoms then move, by 2.2 amu^½ Å in mass-weighted distance, and give 0.72 eV to phonons, so the emission peaks at 2.08 eV. Of that relaxation, 0.29 eV is the correction for the cell's size, mostly for the ions' polarisation beyond it. The motion and its forces are only those within the cell. By the forces that set off that motion, the phonons' mean energy is 56 meV, and so the Huang–Rhys factor is 13. That makes the band 0.47 eV wide at half its height in the cold, and 0.53 eV at 300 K. The two states' parabolas cross 1.5 eV up, which is the classical barrier to capture without light. Any error in HSE06's gap passes into these energies.", "Where Sc has a partly filled d or f shell, its levels are less sure, since r²SCAN misplaces such a shell.", "A hole traps itself beside it by 0.23 eV, and in the perfect crystal by perhaps 0.25 eV, so the defect hardly binds it, and the energy and levels at a charge of +1 aren't counted.", "These numbers aren't settled, and are only for information. With the Fermi level at the valence-band top, the formation energy came out at 1.05 eV at a charge of +2 and 0.15 eV at +1. A localised carrier's energy is from an orbital of the distorted cell without it, and moves with its band edge from r²SCAN to HSE06. Counted from the valence-band top, the runs put the level (+1/0) at 0.23 eV.", "O₂ is taken as no richer than at 1000 K and 1 bar, and all else is at 0 K.", "In GaN, two holes that spread as far over their neighbours as this one still came out about 0.2 eV too deep, or 6% of its gap, in the larger supercell. HSE06 often makes so wide a gap too narrow, by a few tenths of an eV or, in the widest, by over 2 eV, so levels may lie further from one edge or both than is given, and one just inside the true gap may be missed. The edges' error also passes into the formation energies of charged states, and of those with a shallow or localised carrier.", "The chemical potentials rest on energies at 0 K in r²SCAN, by our DFT code, of the elements, the host and any competing phases, each relaxed within its symmetry and searched for lower magnetic states in small cells. Those phases were picked from lists of known and predicted crystals by earlier calculations and learned potentials' estimates, so one may have been missed. Unmeasured cells that seem to be only the host with a little of the guest weren't counted.", "The formation energy depends only on the difference between the two chemical potentials, and other pairs may give the same."], "on HSE06": ["Our DFT code then relaxed the perfect cell and four of the defect's structures in HSE06, on the same lattice. The perfect cell's atoms moved by up to 0.01 Å, which gained 0.02 eV, and the defect's structures were given the same moves beforehand. The valence-band top and the gap of 3.06 eV are HSE06's by our DFT code for the crystal's own cell, whose atoms were relaxed likewise, but on a k-mesh and with its symmetry kept. That widened the gap by 0.03 eV.", "The study in r²SCAN has these doubts. A hole traps itself beside it by 0.23 eV, and in the perfect crystal by perhaps 0.25 eV, so the defect hardly binds it, and the energy and levels at a charge of +1 aren't counted. The hybrid started only from its structures and what those became in the other hybrid, so a level beside a charge of +1 isn't settled here either.", "At each structure's end our DFT code searched for a lower electronic state, with the net spin free. The atoms were held in that search, so it can miss a state that is lower only once they have moved. For the states that count it found none more than 0.03 eV lower.", "At a charge of +1 the defect was also relaxed from the structure and spin that it has in DD-RSH-CAM, which gave no clearly lower state that it holds tightly.", "With r²SCAN, VASP also relaxed the states that are stable or nearly so in a larger supercell, of 175 atoms whose images lie 12.8 Å apart, and corrected them likewise. That changed their energies by +0.03 eV at +1 and −0.02 eV at 0. HSE06 wasn't run in that cell, and its energies at those charges are given the same changes. Any other charge takes the change of the nearest one that was repeated without a trapped carrier. Where its own hole is spread and not trapped, that state takes the change of the one without it.", "The defect is neutral at every Fermi level, with no level found in the gap. No positive state was found to be stable in the gap (though the crossing (+1/0) lies only 0.09 eV inside the valence band). No negative state was found to be stable in the gap.", "Counting from the valence-band top, the study from r²SCAN's energies, in HSE06's gap of 3.03 eV on r²SCAN's structure, has (+1/0) at 0.23 eV. That study's energy at a charge of +1 isn't plain r²SCAN's, whose self-interaction tends to spread a carrier. The trapped hole's energy is taken from its orbital, as calculated in the same structure without that carrier. Not all of that study's levels are settled.", "At a charge of 0, it has 5 O at 1.99 to 2.07 Å, where Ga had 5 O at 1.91 to 1.97 Å.", "At a charge of +2 it can rearrange, but the best such structure that was found misses being stable by 0.41 eV where it comes nearest: it has 5 O at 1.93 to 2.09 Å, where Ga had 5 O at 1.91 to 1.97 Å, and lies 0.3 Å off the site, and one O atom has moved 1.2 Å off its site, and two O have formed a bond of 1.47 Å.", "The defect's own relaxation in HSE06 gained 0.08 eV at +2, 0.02 eV at +1 and 0.02 eV at 0.", "Where Sc has a partly filled d or f shell, its levels are less sure, since its starting structures and spins come from semilocal functionals, and a hybrid too can misplace such a shell.", "HSE06 often makes so wide a gap too narrow, by a few tenths of an eV or, in the widest, by over 2 eV, so levels may lie further from one edge or both than is given, and one just inside the true gap may be missed."], "on DD-RSH-CAM": ["Our DFT code then relaxed the perfect cell and three of the defect's structures in DD-RSH-CAM, on the same lattice. The perfect cell's atoms moved by up to 0.02 Å, which gained 0.06 eV, and the defect's structures were given the same moves beforehand. The valence-band top and the gap of 4.49 eV are DD-RSH-CAM's by our DFT code for the crystal's own cell, whose atoms were relaxed likewise, but on a k-mesh and with its symmetry kept. That widened the gap by 0.06 eV. DD-RSH-CAM's share of exact exchange falls from 100% at short range to 24% at long range, which is the inverse of the crystal's electronic permittivity, and is half way between at 0.3 Å.", "The study in r²SCAN has these doubts. A hole traps itself beside it by 0.23 eV, and in the perfect crystal by perhaps 0.25 eV, so the defect hardly binds it, and the energy and levels at a charge of +1 aren't counted. The hybrid started only from its structures, so a level beside a charge of +1 isn't settled here either.", "At a charge of +2, some of the holes are in a bond between the host's own O atoms. In DD-RSH-CAM the lowest such bond that we found in the perfect crystal, calculated likewise, has its own level (+2/0) 1.17 eV above the valence-band top. The defect's state in DD-RSH-CAM lies 0.48 eV higher than it would with such holes in such bonds far away (by that bond's energy in the first supercell), so they are taken as the host's, and that method counts no charge from +2 up. Whether a charge more positive than +1 is stable isn't known.", "At each structure's end our DFT code searched for a lower electronic state, with the net spin free. The atoms were held in that search, so it can miss a state that is lower only once they have moved. For the states that count it found none more than 0.03 eV lower.", "With r²SCAN, VASP also relaxed the states that are stable or nearly so in a larger supercell, of 175 atoms whose images lie 12.8 Å apart, and corrected them likewise. That changed their energies by +0.03 eV at +1 and −0.02 eV at 0. DD-RSH-CAM wasn't run in that cell, and its energies at those charges are given the same changes. Any other charge takes the change of the nearest one that was repeated without a trapped carrier. Where its own hole is spread and not trapped, that state takes the change of the one without it.", "As the Fermi level rises through the gap, the defect's charge seems to go from +2 to +1, then 0. (+2/+1) isn't settled, and came out 0.80 eV above the valence-band top and 3.69 eV below the conduction-band bottom. (+1/0) isn't settled, and came out 0.94 eV above the valence-band top and 3.55 eV below the conduction-band bottom. No negative state was found to be stable in the gap.", "Counting from the valence-band top, the study from r²SCAN's energies, in HSE06's gap of 3.0 eV, has (+1/0) at 0.23 eV. That puts (+1/0) 2.80 eV below HSE06's conduction-band bottom. That study's energy at a charge of +1 isn't plain r²SCAN's, whose self-interaction tends to spread a carrier. The trapped hole's energy is taken from its orbital, as calculated in the same structure without that carrier. Not all of that study's levels are settled.", "At a charge of 0, it has 5 O at 1.99 to 2.06 Å, where Ga had 5 O at 1.91 to 1.96 Å. At a charge of +1, with one unpaired electron and 77% of the atoms' spin on one O, it has 5 O at 1.99 to 2.10 Å, where Ga had 5 O at 1.91 to 1.96 Å. At a charge of +2, it has 5 O at 1.92 to 2.09 Å, where Ga had 5 O at 1.91 to 1.96 Å, and lies 0.3 Å off the site, and one O atom has moved 1.2 Å off its site, and two O have formed a bond of 1.44 Å.", "The defect's own relaxation in DD-RSH-CAM gained 0.11 eV at +2, 0.43 eV at +1 and 0.01 eV at 0.", "The following capture's numbers are only for information, and aren't settled, since its level isn't. At a charge of +1 the defect can capture an electron from the conduction-band bottom, which frees 3.55 eV. The atoms then move, by 3.1 amu^½ Å in mass-weighted distance, and give 1.16 eV to phonons, so the emission peaks at 2.39 eV. Of that relaxation, 0.26 eV is the correction for the cell's size, mostly for the ions' polarisation beyond it. The motion and its forces are only those within the cell. By the forces that set off that motion, the phonons' mean energy is 44 meV, and so the Huang–Rhys factor is 26. That makes the band 0.53 eV wide at half its height in the cold, and 0.64 eV at 300 K. The two states' parabolas cross 1.2 eV up, which is the classical barrier to capture without light. Any error in DD-RSH-CAM's gap passes into these energies.", "Where Sc has a partly filled d or f shell, its levels are less sure, since its starting structures and spins come from semilocal functionals, and a hybrid too can misplace such a shell.", "In our tests on oxides of Zn, Cd or main-group metals, DD-RSH-CAM's gap was usually wider than the measured one, in nine of them by 0.7 eV on average. So this gap may be too wide, and levels may lie nearer one edge or both than is given.", "The search can miss holes that are trapped on separate anions, and the hybrid was given a further start for them only where its notes say so, on one choice of atoms. So a state with several holes may lie lower than any here, by some tenths of an eV or more, which would move or add levels on the valence band's side.", "This Sc has no valence electron left to give once the defect's charge is 0, so at +2 the further holes are on the host's atoms."]}, "run_times": ["HSE06 single point, with a search for lower states, in our DFT code (63 atoms): 171 s on 8 vCPUs (AMD EPYC).", "HSE06 relaxation, with a search for lower states, in our DFT code (63 atoms): 124 s on 8 vCPUs (AMD EPYC).", "HSE06 band edges of the host in our DFT code (7 atoms): 11 s on 16 vCPUs (AMD EPYC).", "HSE06 relaxation of the host's own cell in our DFT code (7 atoms): 36 s on 8 vCPUs (AMD EPYC).", "HSE06 band edges of the host in our DFT code (7 atoms): 19 s on 8 vCPUs (AMD EPYC).", "HSE06 relaxation, with a search for lower states, in our DFT code, 4 runs (63 atoms): 17 to 28 s each on one H200.", "DD-RSH-CAM single point, with a search for lower states, in our DFT code (63 atoms): 296 s on 8 vCPUs (AMD EPYC).", "DD-RSH-CAM relaxation, with a search for lower states, in our DFT code (63 atoms): 214 s on 8 vCPUs (AMD EPYC).", "DD-RSH-CAM band edges of the host in our DFT code (7 atoms): 19 s on 16 vCPUs (AMD EPYC).", "DD-RSH-CAM relaxation of the host's own cell in our DFT code (7 atoms): 60 s on 8 vCPUs (AMD EPYC).", "DD-RSH-CAM band edges of the host in our DFT code (7 atoms): 63 s on 8 vCPUs (Intel Xeon).", "DD-RSH-CAM relaxation, with a search for lower states, in our DFT code, 3 runs (63 atoms): 27 to 61 s each on one H200.", "DD-RSH-CAM single point, with a search for lower states, in our DFT code (63 atoms): 14 s on one H200.", "HSE06 single point of a reference in our DFT code, 2 runs (2 to 4 atoms): 34 to 37 s each on 8 vCPUs (AMD EPYC).", "r²SCAN single point, with a search for lower states, in our DFT code, 3 runs (63 atoms): 30 to 33 s each on 8 vCPUs (AMD EPYC).", "r²SCAN single point of a reference in our DFT code, 2 runs (2 to 4 atoms): 4 to 11 s each on 8 vCPUs (AMD EPYC)."]}